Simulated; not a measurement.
{"formula": "Li4SeO5", "space_group": "C2/c", "property": "point defect", "of": {"defect": "Li vacancy", "site": ["Li", "8f", 0.1063, 0.1717, 0.4432]}, "method": {"name": "HSE06 supercell at one k-point, with the atoms held where r²SCAN left them after a search in PBEsol, and corrected for its size", "program": "VASP 6.6.1, with our DFT code for the band gap and the permittivities, and pydefect 0.10.1 for the correction", "known_error": "This sort of defect wasn't checked systematically, but donors' levels deeper than 0.1 eV were 0.3 eV from measured ones on average, and anion vacancies' 0.5 eV; it binds localised holes less deeply than our study in r²SCAN, by up to 2 eV in the widest gaps."}, "notes": ["The remaining notes are on the crystal's structure and ground state.", "The gap in r²SCAN is typically 20 to 30% too narrow, by our tests."], "caution": "Some of these results are doubtful; see the notes after them.", "structure": {"cell": {"a": 8.692, "b": 5.725, "c": 7.797, "beta": 98.22}, "sites": [["Li", "8f", 0.1063, 0.1717, 0.4432], ["Li", "8f", 0.1984, 0.3354, 0.1464], ["Se", "4e", 0, 0.6714, 0.25], ["O", "4e", 0, 0.3711, 0.25], ["O", "8f", 0.0889, 0.1785, 0.9265], ["O", "8f", 0.178, 0.3288, 0.6596]], "relaxed_in": "r²SCAN", "starting_structure": "a calculated one from the Materials Project"}, "values": {"host_band_gap_eV": 4.81, "stable_charges": [0, -1], "further_charges_may_be_stable": true, "transition_levels": [{"charges": "0/-1", "above_valence_band_eV": 1.08, "below_conduction_band_eV": 3.73}]}, "ground_state": {"method": "r²SCAN", "program": "our DFT code", "energy_above_hull_meV_per_atom": 0, "magnetic_order": "none"}, "notes_on_the_results": {"notes": ["Charges from +1 to −1 were calculated, in a supercell of 80 atoms whose images lie 9.7 Å apart. There, at one mean-value k-point, away from Γ, VASP relaxed eight defect structures with PBEsol, and then, with r²SCAN, the best at each charge that the defect held. A relaxation stops, often at its first step in the second functional, once it is predicted to gain under 4 meV more in the first or 8 meV in the second, and that gain is counted. One that runs out of steps may have up to 50 meV left. The size correction (after Kumagai and Oba) uses a static permittivity of 5.8 to 12.8 by axis. Of two sites it is on the one that is lowest at a charge of −1, by 0.18 eV in PBEsol. Its other charges were started only there, and on another site its levels may differ.", "VASP then ran HSE06 on two of the defect's structures and on the perfect cell, with the atoms held. Those are the states that were stable in r²SCAN or might become so, and the hybrid hasn't tested any other charge. The valence-band top is the perfect cell's highest level, moved by r²SCAN's step from its k-point to the true top, and the gap of 4.8 eV is HSE06's by our DFT code.", "As the Fermi level rises through the gap, the defect's charge goes from 0 to −1. (0/−1) lies 1.08 eV above the valence-band top and 3.73 eV below the conduction-band bottom. No positive state was found to be stable in the gap (but no starting structure put a second hole into the first one's distortion).", "Counting from the valence-band top, the study from r²SCAN's energies, in the same gap, has (0/−1) at 1.84 eV. That study's energy at a charge of 0 isn't plain r²SCAN's, whose self-interaction tends to spread a carrier. The trapped hole's energy is taken from its orbital, as calculated in the same structure without that carrier.", "At a charge of −1, its 5 nearest O (at first 1.93 to 2.14 Å away) move about 0.1 Å outwards. At a charge of 0, with one unpaired electron and 77% of the atoms' spin on one O, its 5 nearest O (at first 1.93 to 2.14 Å away) move about 0.05 Å outwards.", "At a charge of 0, HSE06 leaves a force of 1.1 eV/Å, net of any in the perfect cell, on an atom, so that state might gain up to some tenths of an eV by relaxing. With self-interaction taken out, the study in r²SCAN traps a hole 1.84 eV from the valence-band top, at a charge of 0. Methods can differ by half an eV or more on such a carrier, even on one structure.", "HSE06 often makes so wide a gap too narrow, by a few tenths of an eV or, in the widest, by over 2 eV, so levels may lie further from one edge or both than is given, and one just inside the true gap may be missed.", "The remaining notes are on the crystal's structure and ground state.", "Learned potentials relaxed some other structures of this formula and put them higher, and DFT didn't calculate them, so one may still be lower."]}, "run_times": {"this_property": ["Our DFT code, r²SCAN single point (20 atoms, 48 k-points): 14 s on 4 vCPUs (Intel Xeon Platinum 8175M).", "Our DFT code, HSE06 single point with band energies (20 atoms, 30 k-points, bands at 2 k-points): 23 s on 16 vCPUs (AMD EPYC).", "Our DFT code, r²SCAN single point with band energies (20 atoms, 108 k-points, bands at 4 k-points): 7 s on 4 vCPUs (AMD EPYC).", "Our DFT code, r²SCAN DFPT Γ-point phonons, permittivity and Born charges with their ground state (20 atoms, 48 k-points, further k-points of its own for the field's response): 25 s on 16 vCPUs (AMD EPYC).", "pydefect, finite-size charge corrections, 17 runs: 1 to 3 s each on 4 vCPUs, summing to 32 s.", "Its runs, timed or not, include those on the perfect crystal, and the semilocal search for the defect's structures."]}}